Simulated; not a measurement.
{"formula": "CaMnPH", "space_group": "P4/nmm", "property": "refractive index and optical absorption", "method": {"name": "r²SCAN by independent particles, moved to HSE06's gap, without excitons, local fields, phonons or spin–orbit coupling", "program": "dft", "known_error": "We have no test on magnets, and in our tests on 54 other crystals with direct gaps over 1.2 eV, it missed the refractive index measured below the gap by 3% on average."}, "notes": ["In a magnet one shift for all transitions is crude, and those within an ion's own shell, which colour many such crystals, are missing.", "HSE06 can hold up moments and open a false gap in a compound that is really a metal, as many with one d electron or a mixed valence are.", "The onsets share the error of HSE06's gap. In our tests on 44 magnetic insulators of 3d metals, HSE06 missed the measured gap, mostly an edge of absorption, by 0.7 eV on average, and was usually too wide.", "The remaining notes are on the crystal's structure and ground state.", "r²SCAN can choose the wrong magnetic order, or give one to a crystal that really has none."], "caution": "Some of these results are doubtful; see the notes after them.", "structure": {"origin_choice": 2, "cell": {"a": 3.91, "c": 8.259}, "sites": [["Ca", "2c", 0.25, 0.25, 0.3529], ["Mn", "2a", 0.75, 0.25, 0], ["P", "2c", 0.25, 0.25, 0.8276], ["H", "2b", 0.75, 0.25, 0.5]], "relaxed_in": "r²SCAN", "starting_structure": "a calculated one, made by putting other elements into a structure from the Materials Project or the Crystallography Open Database and relaxing it with the learned potential PET-OMat"}, "values": {"refractive_index_at_long_wavelengths": 2.96, "electronic_permittivity": 8.77, "refractive_index_at_589_nm": 3.5, "refractive_index_at_589_nm_by_polarisation": {"across c": 3.66, "along c": 3.18}, "birefringence_at_long_wavelengths": 0.2, "birefringence_at_589_nm": 0.477, "abbe_number": null, "onset_of_direct_absorption_at_1_per_μm_eV": 1.61, "onset_above_band_gap_eV": 0.29, "onset_of_direct_absorption_at_10_per_μm_eV": 2.1, "direct_absorption_at_589_nm_per_μm": 10, "efficiency_of_an_ideal_solar_cell_0.5_μm_thick_by_direct_absorption_percent": 23.6}, "ground_state": {"method": "r²SCAN", "program": "dft", "energy_above_hull_meV_per_atom": 0, "magnetic_order": "antiferromagnetic"}, "notes_on_the_results": {"notes": ["Every transition is moved up by 0.64 eV, which makes the least direct gap 1.59 eV, as in HSE06. The band gap in HSE06 is 1.32 eV, and without phonons nothing is absorbed between the two.", "The transition across r²SCAN's least direct gap, at Z, is weak: its Kane energy 2|p|²/m is 0.41 eV, as a mean over polarisations (0.00 across c and 1.2 along c). The first transition at that point whose mean Kane energy is 1 eV or more lies 0.69 eV higher.", "The polarisations' onsets lie close together: their spread, from where one reaches 1 per μm to where all do, is 0.03 eV.", "Up to 9 eV, the mean ε₂, smoothed by 0.1 eV, has 5 peaks, of which the lowest in energy and the most prominent are 8.5 at 2.9 eV, 9.0 at 3.3 eV, 8.7 at 3.9 eV and 8.5 at 5.5 eV.", "Light of 589 nm lies above the direct gap, so the index there is the real part of a complex one, which we haven't tested and which can change fast with the wavelength. The mean index rises by 0.1674 from 656 to 486 nm, for an Abbe number of 15.0, which doesn't count, since the crystal absorbs at or near those wavelengths.", "Sunlight (AM1.5G) offers 35.5 mA/cm² above the band gap of 1.32 eV, of which a film 500 nm thick on a mirror, with no reflection at its front, absorbs 25.3 by direct transitions. With only the radiative loss of a perfect absorber with that gap, a film's efficiency would be 23.6%.", "The remaining notes are on the crystal's structure and ground state.", "Without a U, the gap in r²SCAN of a compound with moments on an open d shell can be several times too narrow."]}, "run_times": {"this_property": ["HSE06 single point (8 atoms, 64 k-points, spin-polarised): 10 s on 16 vCPUs (AMD EPYC).", "r²SCAN single point with independent-particle optics (8 atoms, 294 k-points, 147-point k-mesh for the optics, 78 bands, k·p interpolation between the k-points, spin-polarised): 2.0 min on 4 vCPUs (Intel Xeon).", "r²SCAN single point with independent-particle optics (8 atoms, 294 k-points, 1 k-point for the optics, 32 empty bands, spin-polarised): 72 s on 4 vCPUs (Intel Xeon).", "Together these used 16 vCPU-minutes."]}}